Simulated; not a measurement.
{"subject": "Diffusion of Te along the coincidence interface of Mo(110) with Ti-terminated TiN(111)", "series": ["Solutes and the host's own atoms diffusing along the coincidence interface of Mo(110) with Ti-terminated TiN(111), in which the moving element changes", "Diffusion of Te along interfaces of Mo (bcc), in which the liner or cap changes"], "method": "Plane-wave PAW r²SCAN, at a cutoff of 510 eV, with no spin–orbit coupling, zero-point energy, tunnelling or entropy. The periodic cell has 175 sites and one defect, 7.7 Å from its images. Its size is fixed, as are the atoms at its second interface, 13.5 Å away through the Mo and 9.6 Å on the other side. The perfect crystal's cell has 128 sites, and meshes that are about as dense. A learned potential proposed the defect's forms and the hops between them, some of several atoms at once, from 4.5 Å into the Mo, where heights are negative, to 1.0 Å beyond the interface. The guest wasn't tried on the sites of the TiN or inside that, where it may lie lower. An optimiser of ours then relaxed on r²SCAN's forces the forms that might be lowest, and the forms and saddles of the lowest routes, aiming at 0.03 eV/Å, on 4 k-points and with a Gaussian smearing of 0.25 eV. Those runs had no spin. It passed by those of the host's hops that the potential, corrected by the case's DFT results, put about 0.3 eV or more under their route's top. Hops in which atoms pass from site to site in a ring round the cell were left out. Each relaxed hop was traced from end to end, in steps that move no atom by more than about 1 Å, so a short one may have no points but its ends and its top. No frequencies were calculated. Each energy is a single point on 24 k-points, with a search for lower electronic states, extrapolated from a smearing of 0.15 eV. There the program solves a few k-points and interpolates to the rest, and the search's trials take a coarser mesh. The other methods are such single points on r²SCAN's deciding structures, on 24 k-points, scaled to their own volume of Mo: PBEsol (480 eV, lengths × 0.9932) and RPBE (480 eV, lengths × 1.008). Lengths, charges and moments are r²SCAN's. A route is a chain of hops that carries Te on without end, at least partly along the named direction, and its migration barrier is its highest point over that defect's lowest form. A guest and its vacancy or extra atom travel together, within about half the cell's width, so routes on which they part are left out. Each activation energy counts from the lowest state in its own cell, so where the interface binds the mover it can have a higher one than the crystal and still carry more. An activation energy adds the cost of forming that defect from the lowest state of Te in the same cell, with the host's atoms taken from or given to the perfect crystal.", "known_errors": "In random cases without a gap, a second search, twice as hard and on another potential, changed the easiest direction's value by 0.03 eV on average (2% of the mean value), and by over 0.1 eV in 4 of 32, and the other direction's by 0.02 eV on average (1% of the mean value), and by over 0.1 eV in 3 of 32. In tests, mostly of metals' grain boundaries, a new search in a cell of about twice the area changed the easiest direction's value by 0.15 eV on average (8% of the mean value), and by over 0.1 eV in 7 of 12, and the other direction's by 0.13 eV on average (6% of the mean value), and by over 0.1 eV in 3 of 11. One ordered boundary or interface at 0 K isn't a real one, which is more disordered and has many routes.", "lab_check": "This sort missed its lab check, of activation energies along wires' interfaces. Differences between liners or caps were off by 0.39 eV, or 128% of their measured size. Real liners and caps are often amorphous, and ours are crystals.", "clean_interface": {"method": "r²SCAN", "surface_cells_of_wire_and_partner": [14, 13], "angle_between_their_shortest_lattice_vectors_deg": 0.8, "wire_strain_percent": 0, "partner_principal_strains_percent": [0.2, -2.7], "wire_thickness_A": 13.5, "partner_thickness_A": 9.7, "wire_atoms_in_a_full_layer": 14, "wire_atoms_added_at_the_interface": 0, "wires_outer_layers": [{"atoms": 14, "spacing_from_the_partners_first_layer_A": 2.35}], "pairs_across_the_interface": {"Mo-N": {"shortest_A": 3.59}, "Mo-Ti": {"shortest_A": 2.71, "within_3.77_A": {"pairs_per_nm2": 51.9, "mean_A": 3.07}}}, "work_of_separation_J_m2": 5.09, "work_of_parting_one_layer_within_the_wire_J_m2": 6.05, "found_by": "learned potentials' searches over translations and the number of the wire's atoms, with the lowest forms relaxed in r²SCAN. The orientation and termination were chosen, and the interface was kept sharp."}, "in_the_perfect_crystal": [{"defect": "Te on a site", "searched": {"PET-MAD": {"starts": 5, "forms": 1}, "r²SCAN": {"forms": 1}}, "forms": [{"form": "A", "Te": {"neighbours_A": {"Mo": [2.79, 2.79, 2.79, 2.79, 2.79, 2.79, 2.79, 2.79, 3.17, 3.17, 3.17, 3.17, 3.17, 3.17]}, "next_atom_beyond_those_A": 4.47, "Voronoi_volume_A3": 16.5, "from_the_nearest_Mo_site_A": 0.0, "Bader_charge_e": -0.68}, "over_the_lowest_form_eV": {"r²SCAN": 0.0}}], "lowest_form_over_the_lowest_state_of_Te_here_eV": {"r²SCAN": 0.0, "PBEsol": 0.0, "RPBE": 0.0}}, {"defect": "Te in place of Mo, with one Mo vacancy", "searched": {"PET-MAD": {"starts": 25, "forms": 6, "paths": 15}, "r²SCAN": {"forms": 2, "paths": 2, "further_tops_looked_at": 1}}, "forms": [{"form": "A", "Te": {"neighbours_A": {"Mo": [2.73, 2.73, 2.73, 2.88, 2.88, 2.89, 3.0, 3.0, 3.01, 3.01, 3.33, 3.33, 3.34]}, "next_atom_beyond_those_A": 4.21, "Voronoi_volume_A3": 18.7, "from_the_nearest_Mo_site_A": 0.29, "Bader_charge_e": -0.63}, "emptiest_Mo_site_before_it_was_emptied": {"neighbours_A": {"Mo": [2.73, 2.73, 2.73, 2.73, 2.73, 2.73, 2.73, 2.73, 3.15, 3.15, 3.15, 3.15, 3.15, 3.15]}, "next_atom_beyond_those_A": 4.46, "Voronoi_volume_A3": 15.6}, "nearest_atom_to_that_site_now_A": 2.43, "Te_to_that_A": 2.43, "over_the_lowest_form_eV": {"r²SCAN": 0.0}}, {"form": "B", "Te": {"neighbours_A": {"Mo": [2.76, 2.76, 2.76, 2.76, 2.82, 2.82, 2.82, 2.82, 3.16, 3.16, 3.16, 3.17, 3.26]}, "next_atom_beyond_those_A": 4.39, "Voronoi_volume_A3": 17.0, "from_the_nearest_Mo_site_A": 0.08, "Bader_charge_e": -0.71}, "emptiest_Mo_site_before_it_was_emptied": {"neighbours_A": {"Mo": [2.73, 2.73, 2.73, 2.73, 2.73, 2.73, 2.73, 2.73, 3.15, 3.15, 3.15, 3.15, 3.15, 3.15]}, "next_atom_beyond_those_A": 4.46, "Voronoi_volume_A3": 15.6}, "nearest_atom_to_that_site_now_A": 2.7, "Te_to_that_A": 3.07, "over_the_lowest_form_eV": {"r²SCAN": 0.56}}], "lowest_form_over_the_lowest_state_of_Te_here_eV": {"r²SCAN": 2.15, "PBEsol": 2.14, "RPBE": 1.93}, "main_hops": [{"hop": 1, "between_forms": ["A", "A"], "atoms_that_move_A": [["Te", 2.14]], "Te_at_the_top": {"neighbours_A": {"Mo": [2.71, 2.71, 2.71, 2.71, 2.71, 2.71]}, "next_atom_beyond_those_A": 3.43, "Voronoi_volume_A3": 20.2, "Bader_charge_e": -0.52}, "top_over_its_two_ends_eV": {"r²SCAN": [0.62, 0.62]}, "top_over_the_lowest_form_eV": {"r²SCAN": 0.62}}, {"hop": 2, "between_forms": ["A", "B"], "atoms_that_move_A": [["Mo", 2.78]], "Mo_at_the_top": {"neighbours_A": {"Mo": [2.61, 2.63, 2.63, 2.78, 2.78], "Te": [2.7]}, "next_atom_beyond_those_A": 3.2, "Voronoi_volume_A3": 19.5, "Bader_charge_e": 0.15}, "top_over_its_two_ends_eV": {"r²SCAN": [1.94, 1.38]}, "top_over_the_lowest_form_eV": {"r²SCAN": 1.94}}], "lowest_route_in_any_direction": {"hops_in_a_repeat": 5, "repeat_A": 2.74, "highest_hop": 2, "migration_barrier_eV": {"r²SCAN": 1.94, "PBEsol": 1.8, "RPBE": 1.73}}}, {"defect": "Te as an interstitial, or on a site beside an interstitial Mo atom", "not_calculated": "The learned potential put this defect's forms, and any routes that it found, over 1 eV above another's."}], "at_the_interface": [{"defect": "Te on a site", "searched": {"PET-MAD": {"starts": 44, "forms": 28}, "r²SCAN": {"forms": 7}}, "forms": [{"form": "A", "Te": {"height_A": -1.07, "neighbours_A": {"Ti": [2.74, 2.84, 3.06], "Mo": [2.79, 2.79, 2.81, 2.82, 2.86, 2.9, 3.12, 3.23, 3.23, 3.25]}, "next_atom_beyond_those_A": 3.66, "Voronoi_volume_A3": 17.2, "from_the_nearest_Mo_site_A": 0.13, "Bader_charge_e": -0.97}, "over_the_lowest_form_eV": {"r²SCAN": 0.0}}, {"form": "B", "Te": {"height_A": -1.06, "neighbours_A": {"Ti": [2.73, 2.89, 2.97], "Mo": [2.78, 2.8, 2.81, 2.82, 2.86, 2.89, 3.09, 3.21, 3.24, 3.24]}, "next_atom_beyond_those_A": 3.72, "Voronoi_volume_A3": 17.1, "from_the_nearest_Mo_site_A": 0.13, "Bader_charge_e": -0.98}, "over_the_lowest_form_eV": {"r²SCAN": 0.01}}, {"form": "C", "Te": {"height_A": -1.07, "neighbours_A": {"Ti": [2.76, 2.79, 3.19], "Mo": [2.8, 2.8, 2.81, 2.82, 2.85, 2.89, 3.15, 3.22, 3.25, 3.25]}, "next_atom_beyond_those_A": 3.6, "Voronoi_volume_A3": 17.3, "from_the_nearest_Mo_site_A": 0.12, "Bader_charge_e": -0.96}, "over_the_lowest_form_eV": {"r²SCAN": 0.03}}], "lowest_form_over_the_lowest_state_of_Te_here_eV": {"r²SCAN": 0.0, "PBEsol": 0.0, "RPBE": 0.0}}, {"defect": "Te in place of Mo, with one Mo vacancy", "searched": {"PET-MAD": {"starts": 312, "forms": 286, "paths": 467}, "r²SCAN": {"forms": 22, "paths": 16, "further_tops_looked_at": 12}}, "forms": [{"form": "A", "Te": {"height_A": -1.01, "neighbours_A": {"Mo": [2.73, 2.81, 2.83, 2.93, 2.97, 3.27], "Ti": [2.76, 2.76, 2.98]}, "next_atom_beyond_those_A": 3.44, "Voronoi_volume_A3": 20.2, "from_the_nearest_Mo_site_A": 0.77, "Bader_charge_e": -0.94}, "emptiest_Mo_site_before_it_was_emptied": {"height_A": -1.21, "neighbours_A": {"Mo": [2.68, 2.68, 2.69, 2.71, 2.74, 2.75, 3.12, 3.14, 3.19, 3.22], "Ti": [2.73, 3.05, 3.12]}, "next_atom_beyond_those_A": 3.61, "Voronoi_volume_A3": 16.2}, "nearest_atom_to_that_site_now_A": 1.98, "Te_to_that_A": 1.98, "over_the_lowest_form_eV": {"r²SCAN": 0.0}}, {"form": "B", "Te": {"height_A": -1.01, "neighbours_A": {"Mo": [2.73, 2.8, 2.8, 2.94, 2.96], "Ti": [2.74, 2.77, 3.01]}, "next_atom_beyond_those_A": 3.32, "Voronoi_volume_A3": 20.2, "from_the_nearest_Mo_site_A": 0.97, "Bader_charge_e": -0.94}, "emptiest_Mo_site_before_it_was_emptied": {"height_A": -1.2, "neighbours_A": {"Mo": [2.66, 2.69, 2.71, 2.71, 2.73, 2.75, 3.13, 3.14, 3.15, 3.22], "Ti": [2.72, 3.0, 3.15]}, "next_atom_beyond_those_A": 3.6, "Voronoi_volume_A3": 16.1}, "nearest_atom_to_that_site_now_A": 1.8, "Te_to_that_A": 1.8, "over_the_lowest_form_eV": {"r²SCAN": 0.02}}, {"form": "C", "Te": {"height_A": -1.02, "neighbours_A": {"Mo": [2.73, 2.82, 2.87, 2.89, 3.01, 3.2, 3.32], "Ti": [2.76, 2.79, 2.97]}, "next_atom_beyond_those_A": 3.58, "Voronoi_volume_A3": 20.1, "from_the_nearest_Mo_site_A": 0.58, "Bader_charge_e": -0.94}, "emptiest_Mo_site_before_it_was_emptied": {"height_A": -1.19, "neighbours_A": {"Mo": [2.68, 2.7, 2.72, 2.73, 2.74, 2.76, 3.12, 3.15, 3.2, 3.22], "Ti": [2.74, 2.94, 3.27]}, "next_atom_beyond_those_A": 3.61, "Voronoi_volume_A3": 16.4}, "nearest_atom_to_that_site_now_A": 2.18, "Te_to_that_A": 2.18, "over_the_lowest_form_eV": {"r²SCAN": 0.06}}, {"form": "D", "Te": {"height_A": -1.12, "neighbours_A": {"Ti": [2.74, 2.82, 3.41, 3.47], "Mo": [2.82, 2.83, 2.84, 2.86, 2.92, 3.09, 3.13, 3.29, 3.31], "N": [3.55]}, "next_atom_beyond_those_A": 4.12, "Voronoi_volume_A3": 19.1, "from_the_nearest_Mo_site_A": 0.16, "Bader_charge_e": -0.93}, "emptiest_Mo_site_before_it_was_emptied": {"height_A": -1.2, "neighbours_A": {"Mo": [2.66, 2.69, 2.71, 2.71, 2.73, 2.75, 3.13, 3.14, 3.15, 3.22], "Ti": [2.72, 3.0, 3.15]}, "next_atom_beyond_those_A": 3.6, "Voronoi_volume_A3": 16.1}, "nearest_atom_to_that_site_now_A": 2.57, "Te_to_that_A": 2.6, "over_the_lowest_form_eV": {"r²SCAN": 0.2}}, {"form": "E", "Te": {"height_A": -1.16, "neighbours_A": {"Ti": [2.68, 3.01, 3.25], "Mo": [2.78, 2.8, 2.82, 2.82, 2.88, 3.06, 3.1, 3.19, 3.28]}, "next_atom_beyond_those_A": 3.55, "Voronoi_volume_A3": 19.1, "from_the_nearest_Mo_site_A": 0.18, "Bader_charge_e": -0.88}, "emptiest_Mo_site_before_it_was_emptied": {"height_A": -1.17, "neighbours_A": {"Mo": [2.7, 2.72, 2.73, 2.73, 2.76, 2.77, 3.13, 3.16, 3.19, 3.22], "Ti": [2.78, 2.85]}, "next_atom_beyond_those_A": 3.43, "Voronoi_volume_A3": 16.5}, "nearest_atom_to_that_site_now_A": 2.54, "Te_to_that_A": 2.58, "over_the_lowest_form_eV": {"r²SCAN": 0.53}}, {"form": "F", "Te": {"height_A": -1.17, "neighbours_A": {"Ti": [2.73, 3.03, 3.08], "Mo": [2.75, 2.76, 2.77, 2.78, 2.8, 2.84, 3.12, 3.16, 3.29], "N": [3.54]}, "next_atom_beyond_those_A": 4.01, "Voronoi_volume_A3": 17.3, "from_the_nearest_Mo_site_A": 0.06, "Bader_charge_e": -0.95}, "emptiest_Mo_site_before_it_was_emptied": {"height_A": -3.43, "neighbours_A": {"Mo": [2.71, 2.71, 2.72, 2.72, 2.72, 2.73, 2.74, 2.77, 3.13, 3.13, 3.13, 3.14, 3.16, 3.16]}, "next_atom_beyond_those_A": 4.44, "Voronoi_volume_A3": 15.6}, "nearest_atom_to_that_site_now_A": 2.66, "Te_to_that_A": 3.18, "over_the_lowest_form_eV": {"r²SCAN": 1.06}}], "lowest_form_over_the_lowest_state_of_Te_here_eV": {"r²SCAN": 1.85, "PBEsol": 1.88, "RPBE": 1.63}, "main_hops": [{"hop": 1, "between_forms": ["D", "E"], "atoms_that_move_A": [["Te", 2.45]], "Te_at_the_top": {"height_A": -1.09, "neighbours_A": {"Ti": [2.57], "Mo": [2.66, 2.69, 2.79, 2.85]}, "next_atom_beyond_those_A": 3.15, "Voronoi_volume_A3": 20.7, "Bader_charge_e": -0.8}, "top_over_its_two_ends_eV": {"r²SCAN": [0.97, 0.64]}, "top_over_the_lowest_form_eV": {"r²SCAN": 1.17}}, {"hop": 2, "between_forms": ["one that isn't listed", "one that isn't listed"], "atoms_that_move_A": [["Mo", 2.75]], "Mo_at_the_top": {"height_A": -2.1, "neighbours_A": {"Mo": [2.61, 2.62, 2.63, 2.79, 2.81], "Te": [2.69]}, "next_atom_beyond_those_A": 3.11, "Voronoi_volume_A3": 19.5, "Bader_charge_e": 0.04}, "top_over_the_lowest_form_eV": {"r²SCAN": 2.01}}, {"hop": 3, "between_forms": ["F", "E"], "atoms_that_move_A": [["Mo", 2.8]], "Mo_at_the_top": {"height_A": -2.49, "neighbours_A": {"Mo": [2.58, 2.6, 2.75, 2.76, 2.78], "Te": [2.78]}, "next_atom_beyond_those_A": 3.17, "Voronoi_volume_A3": 19.7, "Bader_charge_e": 0.15}, "top_over_its_two_ends_eV": {"r²SCAN": [1.0, 1.53]}, "top_over_the_lowest_form_eV": {"r²SCAN": 2.06}}], "lowest_route_along_[-111]": {"hops_in_a_repeat": 19, "repeat_A": {"[-111]": 7.28, "[1-12]": 2.57}, "highest_hop": 3, "migration_barrier_eV": {"r²SCAN": 2.06, "PBEsol": 1.94, "RPBE": 1.89}}, "lowest_route_along_[1-12]": {"hops_in_a_repeat": 19, "repeat_A": {"[-111]": 7.28, "[1-12]": 2.57}, "highest_hop": 3, "migration_barrier_eV": {"r²SCAN": 2.06, "PBEsol": 1.94, "RPBE": 1.89}}}, {"defect": "Te as an interstitial, or on a site beside an interstitial Mo atom", "not_calculated": "The learned potential put this defect's forms, and any routes that it found, over 1 eV above another's."}], "result": {"in the perfect crystal": {"carried_in_r²SCAN_by": "Te in place of Mo, with one Mo vacancy", "activation_energy_eV": {"r²SCAN": 4.08, "PBEsol": 3.94, "RPBE": 3.65}}, "along [-111]": {"carried_in_r²SCAN_by": "Te in place of Mo, with one Mo vacancy", "activation_energy_eV": {"r²SCAN": 3.91, "PBEsol": 3.82, "RPBE": 3.53}}, "along [1-12]": {"carried_in_r²SCAN_by": "Te in place of Mo, with one Mo vacancy", "activation_energy_eV": {"r²SCAN": 3.91, "PBEsol": 3.82, "RPBE": 3.53}}, "segregation_energy_eV_negative_if_bound": {"r²SCAN": -1.18, "PBEsol": -1.14, "RPBE": -1.1}, "easiest_top_over_the_lowest_state_in_the_perfect_crystal_eV": {"r²SCAN": 2.73, "PBEsol": 2.68, "RPBE": 2.43}, "easiest_direction_less_the_perfect_crystal_eV": {"r²SCAN": -0.17, "PBEsol": -0.12, "RPBE": -0.13}, "agreement": "The methods agree on the sign. In r²SCAN, PBEsol and RPBE the activation energy is lower along the interface. They span 0.05 eV, or 29% of the largest.", "with_the_segregation_energy_counted": {"about": "That difference plus the segregation energy is the change in the activation energy of the flux of Te, while it's dilute and in equilibrium with the perfect crystal. A strongly bound one soon fills its sites, and then gains less.", "easiest_direction_less_the_perfect_crystal_eV": {"r²SCAN": -1.35, "PBEsol": -1.27, "RPBE": -1.22}, "agreement": "The methods agree on the sign. In r²SCAN, PBEsol and RPBE that flux has a lower activation energy along the interface. They span 0.13 eV, or 10% of the largest."}, "log10_rates": {"about": "The common logarithm of (kT/h) exp(−E/kT), per second, with that activation energy as E. The prefactor is assumed, and entropies and correlation are left out, so it may be off by a few powers of ten.", "at_100_C": {"easiest direction": {"r²SCAN": -39.9, "PBEsol": -38.7, "RPBE": -34.8, "spread": 5.1}, "perfect crystal": {"r²SCAN": -42.2, "PBEsol": -40.3, "RPBE": -36.4, "spread": 5.8}}, "at_400_C": {"easiest direction": {"r²SCAN": -16.1, "PBEsol": -15.5, "RPBE": -13.3, "spread": 2.8}, "perfect crystal": {"r²SCAN": -17.4, "PBEsol": -16.4, "RPBE": -14.2, "spread": 3.2}}}}, "structures": {"of": "Te in place of Mo, with one Mo vacancy, at the interface, relaxed in r²SCAN", "cell_A": [[7.2762, 2.5725, 0.0], [-1.819, 12.8626, 0.0], [1.4082, 1.3979, 23.1221]], "interface_at_z_A": 11.56, "symbols": "N N N N N N N N N N N N N Ti Ti Ti Ti Ti Ti Ti Ti Ti Ti Ti Ti Ti Mo Mo Mo Mo Mo Mo Mo Mo Mo Mo Mo Mo Mo Mo Ti Ti Ti Ti Ti Ti Ti Ti Ti Ti Ti Ti Ti N N N N N N N N N N N N N Ti Ti Ti Ti Ti Ti Ti Ti Ti Ti Ti Ti Ti N N N N N N N N N N N N N Ti Ti Ti Ti Ti Ti Ti Ti Ti Ti Ti Ti Ti Mo Mo Mo Mo Mo Mo Mo Mo Mo Mo Mo Mo Mo Mo Mo Mo Mo Mo Mo Mo Mo Mo Mo Mo Mo Mo Mo Mo Mo Mo Mo Mo Mo Mo Mo Mo Mo Mo Mo Mo Mo Mo Mo Mo Mo Mo Mo Mo Mo Mo Mo Mo Mo Mo Mo Mo Mo Mo Mo Mo Mo Mo Mo Mo Mo Mo Mo Mo Te", "lowest_form_A": [[0.02, 13.75, 18.85], [1.5, 11.16, 18.86], [6.19, 3.46, 18.85], [5.85, 13.73, 18.86], [7.36, 11.15, 18.87], [1.68, 6.02, 18.86], [2.94, 13.74, 18.85], [4.42, 11.15, 18.86], [5.99, 8.58, 18.86], [7.6, 6.03, 18.85], [3.03, 8.58, 18.87], [4.64, 6.02, 18.85], [3.26, 3.46, 18.85], [1.85, 2.61, 20.04], [1.47, 12.88, 20.05], [6.18, 5.19, 20.03], [5.85, 15.46, 20.05], [-0.0, 10.3, 20.05], [1.55, 7.74, 20.03], [4.77, 2.6, 20.05], [4.37, 12.88, 20.05], [5.86, 10.31, 20.04], [7.5, 7.76, 20.02], [2.92, 10.3, 20.05], [4.52, 7.74, 20.02], [3.21, 5.19, 20.02], [-0.44, 14.19, 22.39], [3.23, 3.9, 22.43], [2.43, 6.52, 22.39], [1.53, 9.12, 22.4], [0.56, 11.66, 22.37], [5.93, 3.9, 22.41], [5.13, 6.5, 22.4], [4.26, 9.12, 22.4], [3.32, 11.68, 22.38], [2.31, 14.2, 22.38], [7.82, 6.48, 22.42], [6.98, 9.1, 22.39], [6.07, 11.69, 22.39], [5.07, 14.22, 22.37], [4.37, 12.93, 12.79], [6.01, 10.3, 12.78], [1.4, 12.91, 12.73], [2.99, 10.31, 12.69], [4.66, 7.75, 12.74], [6.18, 5.18, 12.73], [0.07, 10.34, 12.76], [1.69, 7.75, 12.74], [3.26, 5.18, 12.72], [4.7, 2.6, 12.72], [0.33, 5.18, 12.73], [1.8, 2.6, 12.73], [5.8, 15.47, 12.73], [2.94, 12.04, 13.88], [4.52, 9.48, 13.9], [0.01, 12.04, 13.94], [1.58, 9.47, 13.91], [3.17, 6.91, 13.91], [4.69, 4.32, 13.92], [5.9, 12.04, 13.9], [0.22, 6.91, 13.91], [1.77, 4.33, 13.92], [3.25, 1.75, 13.94], [6.11, 6.91, 13.91], [7.61, 4.32, 13.93], [4.36, 14.62, 13.94], [2.91, 13.75, 15.12], [4.46, 11.18, 15.12], [-0.02, 13.75, 15.13], [1.53, 11.19, 15.12], [3.09, 8.62, 15.12], [4.63, 6.05, 15.13], [5.85, 13.74, 15.14], [0.13, 8.62, 15.13], [1.69, 6.05, 15.13], [3.22, 3.47, 15.13], [6.03, 8.62, 15.13], [7.56, 6.05, 15.13], [6.14, 3.46, 15.13], [1.48, 12.89, 16.4], [3.01, 10.32, 16.39], [5.83, 15.46, 16.39], [0.07, 10.32, 16.39], [1.63, 7.75, 16.38], [3.19, 5.18, 16.38], [4.41, 12.89, 16.39], [5.95, 10.32, 16.39], [7.52, 7.75, 16.38], [1.79, 2.6, 16.39], [4.58, 7.75, 16.38], [6.13, 5.18, 16.38], [4.72, 2.6, 16.39], [1.47, 14.6, 17.66], [2.98, 12.02, 17.65], [7.63, 4.32, 17.66], [0.05, 12.02, 17.65], [1.56, 9.44, 17.64], [3.12, 6.88, 17.64], [4.4, 14.6, 17.65], [5.9, 12.01, 17.65], [7.45, 9.44, 17.64], [1.75, 4.31, 17.65], [4.5, 9.44, 17.64], [6.07, 6.88, 17.64], [4.69, 4.32, 17.65], [4.6, 14.1, 1.48], [0.95, 1.23, 1.5], [0.06, 3.81, 1.53], [6.44, 8.96, 1.5], [5.52, 11.54, 1.47], [1.87, 14.1, 1.49], [2.78, 3.81, 1.52], [1.9, 6.38, 1.51], [0.98, 8.97, 1.48], [0.05, 11.53, 1.47], [5.5, 3.81, 1.51], [4.62, 6.38, 1.52], [3.71, 8.96, 1.48], [2.79, 11.54, 1.47], [3.7, 12.81, 3.71], [5.52, 15.38, 3.72], [6.43, 5.09, 3.74], [5.51, 7.67, 3.72], [4.61, 10.24, 3.71], [0.97, 12.81, 3.71], [1.88, 2.52, 3.73], [0.97, 5.09, 3.73], [0.06, 7.66, 3.7], [-0.85, 10.24, 3.71], [4.61, 2.52, 3.73], [3.7, 5.09, 3.73], [2.78, 7.66, 3.71], [1.88, 10.24, 3.71], [2.78, 11.52, 5.94], [4.61, 14.09, 5.97], [5.52, 3.8, 5.98], [4.61, 6.37, 5.96], [3.7, 8.94, 5.93], [0.06, 11.51, 5.96], [0.98, 1.21, 5.98], [0.06, 3.8, 5.96], [6.43, 8.94, 5.94], [5.52, 11.52, 5.92], [1.89, 14.08, 5.97], [2.79, 3.8, 5.97], [1.88, 6.38, 5.96], [0.97, 8.96, 5.94], [1.89, 10.22, 8.16], [3.76, 12.82, 8.17], [4.63, 2.51, 8.21], [3.7, 5.07, 8.2], [2.76, 7.64, 8.15], [-0.82, 10.25, 8.15], [5.57, 15.39, 8.2], [6.43, 5.08, 8.2], [5.5, 7.64, 8.17], [4.58, 10.2, 8.09], [1.04, 12.8, 8.21], [1.9, 2.52, 8.2], [0.96, 5.07, 8.18], [0.03, 7.66, 8.14], [0.93, 8.97, 10.35], [1.98, 14.12, 10.39], [2.79, 3.79, 10.41], [1.78, 6.33, 10.37], [4.75, 14.17, 10.39], [5.56, 3.81, 10.42], [4.53, 6.34, 10.39], [3.52, 8.84, 10.37], [0.25, 11.59, 10.37], [1.06, 1.25, 10.42], [7.29, 6.35, 10.4], [6.38, 8.92, 10.36], [4.78, 11.36, 10.55]], "top_of_the_easiest_route_A": [[0.02, 13.75, 18.85], [1.5, 11.16, 18.86], [6.19, 3.46, 18.85], [5.85, 13.73, 18.86], [7.36, 11.15, 18.87], [1.68, 6.02, 18.86], [2.94, 13.74, 18.85], [4.42, 11.15, 18.86], [5.99, 8.58, 18.86], [7.6, 6.03, 18.85], [3.03, 8.58, 18.87], [4.64, 6.02, 18.85], [3.26, 3.46, 18.85], [1.85, 2.61, 20.04], [1.47, 12.88, 20.05], [6.18, 5.19, 20.03], [5.85, 15.46, 20.05], [-0.0, 10.3, 20.05], [1.55, 7.74, 20.03], [4.77, 2.6, 20.05], [4.37, 12.88, 20.05], [5.86, 10.31, 20.04], [7.5, 7.76, 20.02], [2.92, 10.3, 20.05], [4.52, 7.74, 20.02], [3.21, 5.19, 20.02], [-0.44, 14.19, 22.39], [3.23, 3.9, 22.43], [2.43, 6.52, 22.39], [1.53, 9.12, 22.4], [0.56, 11.66, 22.37], [5.93, 3.9, 22.41], [5.13, 6.5, 22.4], [4.26, 9.12, 22.4], [3.32, 11.68, 22.38], [2.31, 14.2, 22.38], [7.82, 6.48, 22.42], [6.98, 9.1, 22.39], [6.07, 11.69, 22.39], [5.07, 14.22, 22.37], [4.36, 12.9, 12.76], [5.93, 10.31, 12.76], [1.46, 12.9, 12.77], [3.03, 10.33, 12.81], [4.64, 7.75, 12.73], [6.18, 5.19, 12.72], [-0.0, 10.29, 12.77], [1.64, 7.75, 12.66], [3.26, 5.19, 12.71], [4.71, 2.61, 12.73], [0.33, 5.19, 12.73], [1.81, 2.6, 12.72], [5.78, 15.48, 12.74], [2.95, 12.04, 13.96], [4.51, 9.46, 13.94], [-0.0, 12.03, 13.91], [1.55, 9.47, 13.88], [3.14, 6.92, 13.88], [4.68, 4.34, 13.92], [5.88, 12.03, 13.95], [0.2, 6.91, 13.89], [1.76, 4.34, 13.9], [3.26, 1.75, 13.94], [6.1, 6.91, 13.9], [7.61, 4.33, 13.92], [4.36, 14.61, 13.94], [2.91, 13.75, 15.15], [4.45, 11.18, 15.16], [-0.02, 13.75, 15.12], [1.49, 11.17, 15.13], [3.05, 8.61, 15.12], [4.62, 6.05, 15.12], [5.85, 13.76, 15.14], [0.13, 8.61, 15.12], [1.69, 6.05, 15.11], [3.21, 3.48, 15.12], [6.02, 8.62, 15.13], [7.56, 6.05, 15.12], [6.14, 3.48, 15.13], [1.47, 12.89, 16.4], [3.0, 10.31, 16.4], [5.82, 15.47, 16.39], [0.06, 10.31, 16.4], [1.62, 7.74, 16.38], [3.19, 5.18, 16.38], [4.4, 12.89, 16.4], [5.95, 10.32, 16.39], [7.52, 7.75, 16.38], [1.79, 2.6, 16.38], [4.57, 7.75, 16.38], [6.13, 5.18, 16.38], [4.72, 2.61, 16.39], [1.47, 14.61, 17.66], [2.97, 12.02, 17.66], [7.63, 4.32, 17.65], [0.05, 12.02, 17.66], [1.56, 9.44, 17.65], [3.12, 6.88, 17.63], [4.4, 14.6, 17.66], [5.9, 12.01, 17.65], [7.44, 9.44, 17.64], [1.74, 4.32, 17.65], [4.5, 9.43, 17.65], [6.07, 6.88, 17.64], [4.69, 4.32, 17.65], [4.61, 14.1, 1.47], [0.97, 1.24, 1.49], [0.07, 3.82, 1.52], [6.46, 8.97, 1.49], [5.53, 11.55, 1.48], [1.88, 14.1, 1.49], [2.79, 3.82, 1.51], [1.9, 6.4, 1.51], [0.99, 8.97, 1.48], [0.06, 11.54, 1.47], [5.51, 3.81, 1.5], [4.62, 6.4, 1.52], [3.72, 8.97, 1.48], [2.8, 11.54, 1.47], [3.72, 12.81, 3.72], [5.54, 15.38, 3.72], [6.45, 5.1, 3.72], [5.53, 7.68, 3.72], [4.63, 10.24, 3.71], [0.99, 12.81, 3.71], [1.9, 2.52, 3.73], [0.99, 5.1, 3.72], [0.08, 7.68, 3.72], [-0.83, 10.24, 3.71], [4.63, 2.52, 3.72], [3.72, 5.09, 3.72], [2.8, 7.68, 3.72], [1.9, 10.24, 3.71], [2.82, 11.51, 5.96], [4.63, 14.1, 5.93], [5.56, 3.8, 5.96], [4.66, 6.38, 5.93], [3.71, 8.98, 5.97], [0.12, 11.52, 5.95], [1.0, 1.24, 5.94], [0.1, 3.81, 5.95], [6.46, 8.95, 5.94], [5.54, 11.53, 5.94], [1.92, 14.09, 5.96], [2.83, 3.8, 5.95], [1.92, 6.37, 5.92], [1.0, 8.97, 5.96], [3.76, 12.79, 8.17], [4.66, 2.53, 8.19], [3.74, 5.08, 8.17], [2.85, 7.61, 8.1], [-0.83, 10.25, 8.09], [5.56, 15.4, 8.17], [6.47, 5.1, 8.18], [5.55, 7.66, 8.15], [4.66, 10.24, 8.16], [1.06, 12.83, 8.15], [1.94, 2.52, 8.19], [1.0, 5.09, 8.17], [0.09, 7.64, 8.11], [1.67, 9.69, 9.07], [3.12, 11.62, 10.44], [2.02, 14.13, 10.42], [2.81, 3.82, 10.4], [1.86, 6.41, 10.32], [5.87, 11.6, 10.35], [4.74, 14.17, 10.38], [5.56, 3.82, 10.4], [4.6, 6.36, 10.36], [3.81, 9.02, 10.39], [1.03, 1.32, 10.4], [7.34, 6.38, 10.38], [6.46, 8.96, 10.38], [0.26, 11.63, 10.46]]}, "run_times": ["search for forms and paths on the learned potential PET-MAD, 19 runs (127 to 175 atoms): 2 to 4,151 s each on 8 vCPUs (AMD EPYC 9755).", "search for forms and paths on the learned potential PET-MAD, 2 runs (174 to 176 atoms): 3,881 to 12,578 s each on 16 vCPUs (AMD EPYC 9755).", "force constants on the learned potential PET-MAD, from which DFT's optimiser starts, 14 runs (174 to 175 atoms): 78 to 403 s each on 8 vCPUs (AMD EPYC 9755).", "r²SCAN relaxations of forms, paths and saddles in the DFT code, 17 runs (174 to 175 atoms): 26 to 182 s each on one H100.", "r²SCAN single point, with a search for lower electronic states, in the DFT code, 17 runs (127 to 175 atoms): 38 to 63 s each on one H100.", "PBEsol stresses of the perfect crystal, for its lattice, in the DFT code (1 atoms): 5 s on 16 vCPUs (AMD EPYC).", "PBEsol single point, with a search for lower electronic states, in the DFT code, 9 runs (127 to 175 atoms): 27 to 34 s each on one H100.", "RPBE stresses of the perfect crystal, for its lattice, in the DFT code (1 atoms): 4 s on 16 vCPUs (AMD EPYC).", "RPBE single point, with a search for lower electronic states, in the DFT code, 9 runs (127 to 175 atoms): 20 to 33 s each on one H100.", "r²SCAN single point, with a search for lower electronic states, in the DFT code (175 atoms): 56 s on one H200.", "PBEsol single point, with a search for lower electronic states, in the DFT code (175 atoms): 27 s on one H200.", "RPBE single point, with a search for lower electronic states, in the DFT code (175 atoms): 27 s on one H200.", "r²SCAN relaxations of forms, paths and saddles in the DFT code, 5 runs (127 to 128 atoms): 471 to 1,765 s each on 8 vCPUs (AMD EPYC 9755).", "r²SCAN single point, with a search for lower electronic states, in the DFT code (128 atoms): 387 s on 16 vCPUs (AMD EPYC).", "PBEsol single point, with a search for lower electronic states, in the DFT code (128 atoms): 217 s on 16 vCPUs (AMD EPYC).", "RPBE single point, with a search for lower electronic states, in the DFT code (128 atoms): 160 s on 16 vCPUs (AMD EPYC)."]}